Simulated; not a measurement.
{"material": "amorphous SiO₂/largely crystalline HfO₂ with an oxide layer of W, at 3.6×10¹⁴ cations/cm²", "family": "thinner and thicker dipole layers between amorphous silica and largely crystalline hafnia", "design": {"dopant": "W", "codopant": null, "share": 50, "cations": 4}, "added_cations_1e14_per_cm2": {"W": 3.63}, "method": "Learned potentials made this structure. NEP89 quenched the two films, and PET-MAD relaxed them, and then, with every mass set to 25 u, melted the middle of the stack at 5000 K, held it at 3200 K for 4.5 ps, cooled it to 1400 K in 9 ps and then to 100 K, and relaxed it. r²SCAN at 500 eV (PAW, Γ point, dipole correction) then relaxed it for up to 12 steps, towards 0.12 eV/Å. Atoms tagged 0 stayed where the potentials put them, and those tagged 2 moved as one body. The undoped stacks' and crystalline oxides' values were calculated beforehand in the DFT code, with the same PAW files. A threshold shift is the vacuum step of a blank, which is the same stack with a layer of HfO₂, less this stack's. The blank's layer has as many cations as this one. What HSE06 adds to the blank is taken from a blank with eight. No cell was tested for whether bonds still join the silica to the hafnia.", "check_against_measurements": "At this dose the method failed its check. With La, Al and Y, mean shifts from the blank were 0.165 V off, where predicting no shift gives 0.166, though the three came out in the measured order. From the stack with no layer, which wasn't the check's zero, they were 0.05 V off. The measured values were interpolated or scaled from other doses, and the other elements and quantities are unchecked at this one. No measured shift was compared for W.", "limits": "There is no silicon channel, gate metal or fixed charge, and the layer was put at the interface by hand. The potentials have no explicit long-range electrostatics. PET-MAD's energies favour large dipoles more than r²SCAN's do, so it probably exaggerates differences between layers. The slab's free faces can set its gap. The melt's height is fixed by an assumed volume for each oxide, which the added thickness mostly repeats.", "note": "This is one small glass. Its step scatters from glass to glass by 0.6 to 1.2 V, depending on the layer, so only the mean of many is a prediction. A state's shares are as the DFT code divides it among the atoms, and another division would give other shares.", "zero_of_the_shifts": "The blank only adds HfO₂ to HfO₂, which should shift nothing, yet its vacuum step lies 0.21 ± 0.05 V from that of the stack with no layer, for an unknown cause. So the zero of these shifts is unsure by about that much, and those from the blank were mostly more negative than the measured ones. This layer's mean shift is negative from the blank and positive from the stack with no layer, so the calculation doesn't show which way it moves a threshold.", "threshold_shift_of_all_cells_V": {"mean": -0.189, "standard_error": 0.075, "cells": 126, "mean_from_the_stack_with_no_layer": 0.023}, "r2SCAN": {"vacuum_step_hafnia_less_silica_eV": -1.94, "slab_gap_eV": 3.564, "highest_filled_state_shares": {"Si": 0.02, "O": 0.96, "Hf": 0.01, "W": 0.0}, "lowest_empty_state_shares": {"Si": 0.0, "O": 0.38, "Hf": 0.12, "W": 0.5}, "threshold_shift_V": 1.274, "largest_force_left_eV_per_angstrom": 0.074, "dopants": {"W": {"effective_coordination_number": 4.81, "oxygen_bond_angstrom": 1.853, "share_of_its_oxygens_on_Si": 0.2, "share_of_its_oxygens_on_Hf": 0.7}}, "Si_O_Si_bridges": 43, "oxygens_on_one_Si": 10, "O_O_bonds": 0}, "structure_from_the_learned_potentials": {"cell_angstrom": [10.5, 10.5, 29.0], "elements": "Si O Si O O O O O O Si O O Si O O O Si O O O Si O O O Si O O O O O Si O Si Si Si Si Si Si O O O O O Si Si O O O Si O O Si O Si Si O O Si O Si O O O O Si O O O O O Si O O O O Hf O O O O Hf O O Hf O Hf Hf O O O O O Hf O Hf O Hf O Hf Hf Hf O Hf O Hf O Hf O Hf O O Hf O O Hf O Hf O O O O O O Hf Hf Hf Hf O O O O Hf O O O O O O O O O Hf O O O W O O O W O O W O O O O O O W", "tags": "1101011001111011100000001111101011110001110010010010100110011011100100011222211212221212111121121112121222112221121122111211122112222222111122121111111111111111", "positions_angstrom": [[8.802, 3.978, 13.326], [7.594, 3.338, 12.498], [9.562, 9.841, 6.7], [0.251, 7.318, 12.084], [8.583, 8.67, 6.092], [8.615, 3.485, 14.918], [2.278, 4.13, 12.31], [3.155, 3.699, 8.255], [9.185, 4.072, 5.995], [5.045, 5.796, 13.202], [2.125, 10.461, 10.411], [10.286, 0.939, 10.636], [8.137, 7.992, 9.793], [2.905, 9.26, 7.988], [3.893, 8.652, 10.478], [5.978, 3.234, 10.341], [2.604, 9.116, 9.619], [1.441, 1.63, 7.691], [7.373, 2.01, 6.175], [2.531, 6.176, 7.705], [7.741, 3.559, 6.626], [5.068, 5.57, 7.985], [2.299, 7.861, 5.764], [6.284, 1.317, 8.446], [1.048, 0.469, 11.52], [1.553, 3.102, 10.038], [9.566, 7.263, 9.596], [6.486, 6.519, 13.454], [5.579, 1.725, 12.553], [8.574, 0.166, 7.717], [8.766, 0.476, 10.882], [7.752, 3.458, 8.282], [4.145, 8.397, 12.076], [6.975, 2.488, 9.326], [7.835, 6.847, 12.638], [6.07, 3.146, 11.975], [7.122, 0.737, 7.19], [2.515, 6.272, 6.087], [0.587, 4.054, 7.71], [0.339, 9.805, 12.408], [5.201, 4.381, 12.47], [3.284, 5.303, 10.13], [2.121, 0.061, 5.787], [1.067, 1.28, 6.122], [10.231, 8.481, 13.074], [4.037, 5.784, 5.61], [10.129, 0.573, 5.787], [1.496, 7.967, 9.82], [3.575, 5.255, 8.539], [0.416, 9.106, 7.212], [8.792, 5.566, 12.997], [7.108, 8.424, 6.791], [9.337, 3.46, 17.622], [5.492, 5.781, 6.424], [1.964, 9.177, 6.662], [8.378, 9.525, 10.248], [4.309, 5.509, 14.588], [1.657, 3.068, 8.427], [7.347, 8.009, 8.35], [1.998, 4.501, 10.78], [7.489, 7.131, 11.049], [6.373, 9.893, 6.632], [4.209, 6.795, 12.264], [0.74, 5.461, 10.478], [0.393, 7.023, 10.49], [0.985, 2.749, 5.413], [1.237, 5.369, 5.539], [8.01, 1.718, 10.239], [6.233, 7.219, 6.158], [6.572, 4.59, 6.098], [0.334, 4.105, 6.11], [8.286, 0.392, 12.416], [4.45, 5.494, 17.281], [2.354, 8.269, 21.767], [0.591, 3.335, 23.582], [4.103, 7.155, 22.054], [5.849, 5.748, 21.568], [0.43, 9.476, 19.531], [6.312, 0.307, 18.749], [7.607, 0.528, 23.519], [2.357, 8.883, 15.067], [4.099, 3.339, 23.58], [0.598, 0.526, 23.525], [4.097, 1.904, 22.055], [6.508, 10.314, 15.058], [0.603, 7.152, 22.06], [9.246, 4.012, 19.528], [7.595, 3.338, 23.578], [5.441, 8.797, 17.524], [2.244, 1.292, 18.205], [4.031, 1.991, 19.959], [1.273, 10.138, 16.318], [9.346, 4.488, 23.155], [4.716, 1.897, 17.29], [5.78, 2.196, 18.95], [2.342, 0.492, 21.57], [9.432, 0.345, 19.413], [9.104, 7.656, 16.594], [5.498, 0.073, 16.671], [2.345, 4.487, 23.155], [2.111, 10.441, 19.634], [5.847, 3.02, 21.76], [9.836, 9.653, 16.347], [4.096, 5.779, 23.521], [0.593, 1.902, 22.053], [4.11, 8.587, 23.582], [6.512, 0.103, 13.148], [2.399, 3.658, 17.224], [5.848, 4.489, 23.149], [7.603, 8.588, 23.58], [5.854, 8.272, 21.758], [2.88, 5.272, 15.851], [0.638, 4.18, 19.678], [9.346, 5.748, 21.574], [2.255, 3.152, 19.161], [3.082, 2.72, 14.642], [9.356, 9.74, 23.151], [9.357, 8.27, 21.766], [6.775, 6.495, 17.803], [8.013, 2.107, 19.836], [8.664, 9.364, 18.162], [0.608, 8.585, 23.587], [1.363, 4.727, 14.659], [5.642, 9.021, 19.453], [2.461, 1.587, 16.249], [7.598, 1.904, 22.049], [5.856, 9.737, 23.15], [6.48, 4.202, 19.037], [4.702, 7.061, 19.712], [5.851, 0.495, 21.568], [7.594, 5.78, 23.527], [7.603, 7.155, 22.054], [4.1, 0.528, 23.523], [2.344, 3.016, 21.77], [9.352, 0.495, 21.564], [2.34, 5.744, 21.572], [9.85, 0.988, 17.557], [9.038, 0.614, 15.276], [0.601, 1.616, 19.996], [3.81, 4.499, 19.569], [0.597, 5.777, 23.532], [2.355, 9.737, 23.155], [9.207, 6.0, 18.895], [9.345, 3.022, 21.762], [10.235, 3.339, 12.991], [8.923, 2.225, 16.263], [7.485, 7.939, 19.872], [3.668, 10.422, 15.732], [2.486, 7.198, 16.0], [8.267, 7.343, 18.191], [0.712, 2.205, 15.312], [1.629, 1.53, 12.595], [5.128, 5.49, 18.885], [3.782, 9.492, 19.737], [8.611, 8.194, 13.194], [0.296, 8.565, 14.604], [3.051, 8.899, 13.194], [7.296, 1.917, 16.841], [5.56, 9.113, 12.373], [1.5, 3.116, 13.734]]}, "structure_after_r2SCAN": {"cell_angstrom": [10.5, 10.5, 29.0], "elements": "Si O Si O O O O O O Si O O Si O O O Si O O O Si O O O Si O O O O O Si O Si Si Si Si Si Si O O O O O Si Si O O O Si O O Si O Si Si O O Si O Si O O O O Si O O O O O Si O O O O Hf O O O O Hf O O Hf O Hf Hf O O O O O Hf O Hf O Hf O Hf Hf Hf O Hf O Hf O Hf O Hf O O Hf O O Hf O Hf O O O O O O Hf Hf Hf Hf O O O O Hf O O O O O O O O O Hf O O O W O O O W O O W O O O O O O W", "tags": "1101011001111011100000001111101011110001110010010010100110011011100100011222211212221212111121121112121222112221121122111211122112222222111122121111111111111111", "positions_angstrom": [[8.773, 4.16, 13.214], [7.591, 3.531, 12.349], [9.562, 9.841, 6.7], [0.293, 7.406, 12.127], [8.583, 8.67, 6.092], [8.563, 3.691, 14.799], [2.297, 4.255, 12.273], [3.155, 3.699, 8.255], [9.185, 4.072, 5.995], [5.034, 5.992, 13.147], [2.078, 10.612, 10.322], [10.234, 1.098, 10.571], [8.121, 8.089, 9.796], [2.905, 9.26, 7.988], [3.913, 8.874, 10.467], [5.9, 3.328, 10.262], [2.596, 9.234, 9.611], [1.441, 1.63, 7.691], [7.373, 2.01, 6.175], [2.531, 6.176, 7.705], [7.741, 3.559, 6.626], [5.068, 5.57, 7.985], [2.299, 7.861, 5.764], [6.284, 1.317, 8.446], [1.009, 0.622, 11.437], [1.532, 3.169, 10.037], [9.571, 7.387, 9.66], [6.458, 6.722, 13.469], [5.564, 1.947, 12.556], [8.574, 0.166, 7.717], [8.741, 0.572, 10.87], [7.752, 3.458, 8.282], [4.155, 8.616, 12.056], [6.918, 2.528, 9.308], [7.797, 7.022, 12.624], [6.045, 3.334, 11.893], [7.122, 0.737, 7.19], [2.515, 6.272, 6.087], [0.587, 4.054, 7.71], [0.315, 9.906, 12.263], [5.229, 4.615, 12.361], [3.288, 5.354, 10.119], [2.121, 0.061, 5.787], [1.067, 1.28, 6.122], [10.233, 8.625, 13.022], [4.037, 5.784, 5.61], [10.129, 0.573, 5.787], [1.53, 8.059, 9.875], [3.575, 5.255, 8.539], [0.416, 9.106, 7.212], [8.76, 5.747, 12.948], [7.108, 8.424, 6.791], [9.329, 3.71, 17.514], [5.492, 5.781, 6.424], [1.964, 9.177, 6.662], [8.343, 9.63, 10.23], [4.255, 5.646, 14.496], [1.657, 3.068, 8.427], [7.347, 8.009, 8.35], [1.981, 4.584, 10.742], [7.429, 7.267, 11.044], [6.373, 9.893, 6.632], [4.196, 7.015, 12.24], [0.732, 5.556, 10.471], [0.41, 7.124, 10.525], [0.985, 2.749, 5.413], [1.237, 5.369, 5.539], [7.895, 1.784, 10.294], [6.233, 7.219, 6.158], [6.572, 4.59, 6.098], [0.334, 4.105, 6.11], [8.317, 0.503, 12.425], [4.378, 5.785, 17.159], [2.28, 8.63, 21.655], [0.517, 3.697, 23.47], [4.029, 7.517, 21.942], [5.774, 6.11, 21.456], [0.345, 9.772, 19.489], [6.272, 0.614, 18.675], [7.533, 0.89, 23.407], [2.345, 9.139, 15.009], [4.025, 3.701, 23.468], [0.523, 0.888, 23.413], [4.022, 2.266, 21.944], [6.508, 10.531, 15.014], [0.529, 7.514, 21.948], [9.207, 4.304, 19.401], [7.52, 3.7, 23.466], [5.368, 9.112, 17.435], [2.212, 1.591, 18.15], [3.979, 2.357, 19.858], [1.246, 10.372, 16.287], [9.271, 4.85, 23.043], [4.679, 2.21, 17.203], [5.727, 2.507, 18.847], [2.267, 0.853, 21.458], [9.356, 0.64, 19.309], [9.022, 7.916, 16.474], [5.472, 0.381, 16.585], [2.271, 4.849, 23.044], [2.035, 10.727, 19.554], [5.772, 3.381, 21.648], [9.799, 9.904, 16.25], [4.021, 6.141, 23.41], [0.519, 2.263, 21.941], [4.035, 8.949, 23.47], [6.517, 0.325, 13.111], [2.328, 3.945, 17.134], [5.774, 4.851, 23.038], [7.528, 8.95, 23.468], [5.779, 8.633, 21.647], [2.801, 5.501, 15.735], [0.584, 4.503, 19.597], [9.272, 6.11, 21.463], [2.199, 3.471, 19.061], [3.019, 2.901, 14.578], [9.282, 10.102, 23.039], [9.282, 8.631, 21.655], [6.683, 6.809, 17.671], [7.948, 2.437, 19.728], [8.614, 9.629, 18.058], [0.533, 8.946, 23.476], [1.297, 4.926, 14.552], [5.579, 9.329, 19.352], [2.39, 1.815, 16.195], [7.524, 2.266, 21.937], [5.782, 10.099, 23.038], [6.384, 4.521, 18.921], [4.629, 7.393, 19.593], [5.776, 0.857, 21.456], [7.52, 6.142, 23.415], [7.528, 7.516, 21.943], [4.025, 0.89, 23.412], [2.27, 3.378, 21.658], [9.277, 0.856, 21.452], [2.265, 6.105, 21.46], [9.819, 1.232, 17.463], [9.008, 0.855, 15.179], [0.515, 1.931, 19.883], [3.713, 4.858, 19.466], [0.523, 6.138, 23.42], [2.28, 10.099, 23.044], [9.122, 6.277, 18.77], [9.271, 3.384, 21.65], [10.209, 3.527, 12.88], [8.912, 2.469, 16.162], [7.418, 8.221, 19.766], [3.634, 10.695, 15.672], [2.451, 7.436, 15.896], [8.184, 7.628, 18.069], [0.632, 2.431, 15.26], [1.559, 1.666, 12.557], [5.043, 5.814, 18.76], [3.736, 9.835, 19.683], [8.619, 8.346, 13.153], [0.294, 8.825, 14.545], [3.048, 9.14, 13.149], [7.276, 2.166, 16.733], [5.572, 9.32, 12.371], [1.447, 3.294, 13.658]]}, "run_times": ["melt and quench of 2 cells with the learned potential PET-MAD, 64 runs (160 atoms): 2,167 to 4,503 s each on 4 vCPUs (AMD EPYC, Intel Xeon).", "r²SCAN relaxation, 128 runs (160 atoms): 120 to 863 s each on 16 vCPUs (AMD EPYC, Intel Xeon).", "HSE06 single point, 4 runs (160 atoms): 440 to 1,287 s each on 16 vCPUs (AMD EPYC, Intel Xeon)."]}